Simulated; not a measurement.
{"step": "CH3NC(CH2)NCH3* + O* → CH3NC(CH2)NCH2* + OH*", "face": "Ru(10-11)", "about": "Part of a network of reactions for the thermal atomic layer deposition of Ru on itself. The slab was cut from the crystal at rev-vdW-DF2's lattice (a = 2.711, c = 4.276 Å), and is 6.5 Å thick, with its lowest 50% of atoms held. In rev-vdW-DF2 its surface energy is 10% above that of the lowest face that was tried, (0001). In rev-vdW-DF2's tests of this slab with Cl, CO and an adatom, a finer k-mesh than the energies' moved an energy of adsorption by up to 0.02 eV (1.0%), a wider cell (where the site was the same) by 0.008 eV (0.4%), and more held layers by 0.09 eV (4.8%), where the percentages are of those energies' mean size.", "method": "Plane-wave PAW DFT in our DFT code. rev-vdW-DF2 made the structures and vibrations, from starts that learned potentials proposed, and r²SCAN+rVV10, optB88-vdW and RPBE are single points on those structures. optB88-vdW is close kin to rev-vdW-DF2, so their agreement shows little, and RPBE has no dispersion, so it binds large fragments too weakly. A star marks what is adsorbed. Each fragment is alone in its cell on a clean face, where a film that grows is crowded and rough. Energies are electronic, with no zero-point energy unless they say so. The slab is Ru56, with its lowest 28 atoms held, in a cell of 0.93 nm² by 22.5 Å, with a dipole correction. Its k-mesh is 2×2 shifted for structures and 3×3 for energies, which are extrapolated from a Gaussian smearing of 0.2 eV. Each energy had a search for lower electronic states. rev-vdW-DF2's also tested for a magnet, and the other methods have spin only where it found one. Wavenumbers are with the slab held still, so by the reduced mass the stretch of a bond to one of its atoms is too low, by up to about half where that atom is much the lighter. Reactants and products are each at their lowest found, and apart, from runs that aren't among those timed here. Atoms count as bonded within 1.22 times the sum of their covalent radii plus 0.1 Å, and hollows of different stacking aren't told apart.", "search": "The learned potential PET-MAD began 18 scans and 40 guesses with the bonds half made, and refined the lowest, which it also tried at 24 other places. Another learned potential climbed from 32 copies of the lowest tops. DFT tried 3 of the lowest paths, and a lower one may exist. Moves between sites and conformers are taken to be faster than the step. One calculator jumped between all these structures, which is the likely cause of any warning on its trajectory's energy.", "known_errors": ["Against 15 barriers of small molecules on Ru, Rh, Ir and NiAl, derived from measurements (three are those of functionals that match molecular beams, one of them RPBE), the mean absolute error was 0.41 eV (46% of the mean size) in rev-vdW-DF2, 0.50 (55%) in r²SCAN+rVV10, 0.35 (39%) in optB88-vdW and 0.16 (18%) in RPBE. On average rev-vdW-DF2 put the 7 from the gas 0.56 eV (77%) too low, the 5 splittings on the surface 0.29 eV (31%) too low and the 3 recombinations 0.28 eV (22%) too high. In rev-vdW-DF2, 29 differences between them of over 0.2 eV (0.87 on average) were 58% off, and 86% had the right sign. So rev-vdW-DF2 missed our pass mark (0.2 eV and 25%, with differences under 50% off and 85% right in sign). RPBE met it. Trends between faces are barely tested. No measured case had a halogen, a precursor or a large ligand, or was on Mo or a silicide.", "A random 162 steps were searched again on PET-MAD alone, about three times as hard and from another seed. In rev-vdW-DF2 its top was over 0.1 eV lower (about 14% of a typical barrier) in 24, and that much higher in 11. Only 10 of the lower ones were converged saddles that lead to the products, and those were at most 0.5 eV lower.", "As a test of the program alone, VASP made r²SCAN+rVV10 single points on the same structures for 1099 steps of smaller fragments without spin. Its barriers differed from our DFT code's by a mean 0.004 eV (0.6% of their mean size), and by at most 0.03."], "outcome": "The top is a saddle that was converged on DFT's forces, with a negative curvature along its mode. DFT relaxations from its two sides gave the structures before and after it. Those could stop at 0.05 eV/Å, so either may be a shelf and no true minimum.", "top_above_the_reactants_eV": {"rev-vdW-DF2": 1.37, "r²SCAN+rVV10": 1.45, "optB88-vdW": 1.36, "RPBE": 1.37, "range": "0.09 eV, 6% of their mean size (0.09 eV without RPBE)"}, "reaction_energy_eV": {"rev-vdW-DF2": 0.38, "r²SCAN+rVV10": 0.34, "optB88-vdW": 0.4, "RPBE": 0.48, "range": "0.14 eV, 35% of their mean size (0.06 eV without RPBE)", "signs": "agree"}, "rates": {"about": "By transition-state theory, at kT/h over the highest in free energy of the top and the two sides, with no tunnelling, diffusion or count of equivalent paths. Where two fragments meet, a constant is per site, and is to be multiplied by both coverages. The adsorbate's atoms vibrate harmonically on a rigid slab, with imaginary modes and those under 50 cm⁻¹ raised to that, which understates the entropy of what is loosely bound.", "°C": [200, 300, 400], "forward": {"rev-vdW-DF2_zero_point_change_to_the_top_eV": -0.15, "rev-vdW-DF2_prefactor_over_the_top_at_300_°C_per_s": "4.1e+12", "log10_rate_constant_per_s": {"rev-vdW-DF2": [-0.4, 1.9, 3.5], "r²SCAN+rVV10": [-1.2, 1.2, 2.9], "optB88-vdW": [-0.3, 2.0, 3.6], "RPBE": [-0.4, 1.9, 3.5], "range": [0.9, 0.8, 0.7], "range_without_RPBE": [0.9, 0.8, 0.7]}}, "backward": {"rev-vdW-DF2_zero_point_change_to_the_top_eV": -0.1, "rev-vdW-DF2_prefactor_over_the_top_at_300_°C_per_s": "5.0e+12", "log10_rate_constant_per_s": {"rev-vdW-DF2": [3.3, 4.9, 6.1], "r²SCAN+rVV10": [2.0, 3.9, 5.2], "optB88-vdW": [3.5, 5.1, 6.2], "RPBE": [4.3, 5.8, 6.8], "range": [2.3, 1.9, 1.6], "range_without_RPBE": [1.5, 1.2, 1.0]}}}, "in_rev-vdW-DF2": {"apart": {"CH3NC(CH2)NCH3*": "C to 1 Ru (×2); N to 2 Ru (×2)", "O*": "O to 3 Ru", "CH3NC(CH2)NCH2*": "C to 1 Ru (×3); N to 2 Ru (×2)", "OH*": "O to 3 Ru"}, "along_the_path": {"before": {"eV_against_the_top_on_the_structures_mesh": -0.7, "parting_C11–H13_Å": 1.1, "forming_H13–O15_Å": 2.2, "bonded": "C to 1 Ru; C to 2 Ru; N to 2 Ru; N to 1 Ru; O to 2 Ru"}, "top": {"eV_against_the_top_on_the_structures_mesh": 0.0, "parting_C11–H13_Å": 1.4, "forming_H13–O15_Å": 1.19, "bonded": "C to 1 Ru (×2); N to 2 Ru; N to 1 Ru; O to 2 Ru"}, "after": {"eV_against_the_top_on_the_structures_mesh": -0.35, "parting_C11–H13_Å": 2.32, "forming_H13–O15_Å": 0.98, "bonded": "C to 1 Ru (×2); N to 2 Ru; N to 1 Ru; O to 2 Ru"}}, "at_the_top": {"bonds_to_the_slab_Å": {"C1–Ru(s)": [2.18], "C4–Ru(s)": [2.19], "N5–Ru(s)": [2.07, 2.13], "N10–Ru(s)": [2.01], "O15–Ru(s)": [2.01, 2.01]}, "own_bonds_Å": {"C1–C4": 1.46, "C4–N5": 1.44, "N5–C6": 1.47, "C4–N10": 1.41, "N10–C11": 1.37, "C11–H13": 1.4, "H13–O15": 1.19}, "bader_charge_e": -1.35, "bader_charges_e": {"C1": -0.2, "C4": 0.57, "N5": -0.97, "C6": 0.31, "N10": -1.04, "C11": 0.3, "O15": -0.92}, "work_function_eV": {"clean": 5.2, "with_it": 4.14}, "d_band_centre_of_the_bonded_atoms_when_clean_eV": -1.38, "largest_move_of_a_slab_atom_Å": 0.14, "wavenumbers_cm-1": "1297i 112 131 149 202 209 251 273 311 312 347 381 392 429 536 558 587 614 656 684 775 910 934 1007 1039 1079 1117 1129 1155 1199 1213 1259 1321 1351 1378 1417 1424 1425 2767 2903 2963 2966 3019 3045 3069", "structure_Å": "C1 0.00 0.00 1.83; H2 0.19 0.92 2.40; H3 0.73 -0.81 2.07; C4 -1.37 -0.44 1.63; N5 -1.66 -1.84 1.45; C6 -1.59 -2.62 2.70; H7 -0.59 -2.50 3.17; H8 -2.36 -2.26 3.41; H9 -1.76 -3.68 2.48; N10 -2.49 0.36 1.95; C11 -2.41 1.31 2.93; H12 -3.38 1.75 3.21; H13 -1.93 2.42 2.23; H14 -1.71 1.10 3.76; O15 -1.82 3.28 1.42; Ru(s) -0.59 0.41 -0.23; Ru(s) -0.65 -2.29 -0.30; Ru(s) -3.27 -2.26 0.11; Ru(s) -3.34 0.45 0.13; Ru(s) -0.64 3.20 -0.20; Ru(s) -3.33 3.23 0.09"}}, "run_times": ["a search for a fragment's poses with the learned potential PET-MAD (70 atoms): 667 s on 16 vCPUs (Intel Xeon).", "a search for a step's saddles with the learned potential PET-MAD (71 atoms): 859 s on 16 vCPUs (AMD EPYC).", "rev-vdW-DF2 search for a saddle and its ends in our DFT code, with the learned potential PET-MAD choosing the steps (71 atoms): 1,480 s on 16 vCPUs (Intel Xeon).", "rev-vdW-DF2 relaxation of a slab in our DFT code (56 atoms): 27 s on 16 vCPUs (AMD EPYC).", "rev-vdW-DF2 single point on a slab in our DFT code, with a search for lower electronic states, 3 runs (56 to 71 atoms): 19 to 341 s each on 16 vCPUs (AMD EPYC, Intel Xeon).", "r²SCAN+rVV10 single point on a slab in our DFT code, with a search for lower electronic states, 2 runs (56 to 71 atoms): 134 to 485 s each on 16 vCPUs (AMD EPYC, Intel Xeon).", "optB88-vdW single point on a slab in our DFT code, with a search for lower electronic states, 2 runs (56 to 71 atoms): 38 to 45 s each on 16 vCPUs (AMD EPYC).", "RPBE single point on a slab in our DFT code, with a search for lower electronic states, 2 runs (56 to 71 atoms): 65 to 131 s each on 16 vCPUs (Intel Xeon).", "searches for saddles and their ends with a learned potential, and not DFT (71 atoms): 14 s on one shared H100.", "rev-vdW-DF2 force constants of an adsorbate by finite differences in our DFT code, 3 runs (71 atoms): 594 to 685 s each on 16 vCPUs (Intel Xeon)."]}